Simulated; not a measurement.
{"formula": "BiAtCl2", "space_group": "C2/m", "property": "relaxed structure and formation energy", "method": {"name": "r²SCAN+rVV10", "program": "dft", "known_error": "On layered crystals in our tests, it missed measured formation enthalpies by 0.08 eV per atom and volumes by 1.9% on average."}, "notes": ["A learned potential took the relaxation's first steps, and DFT finished it. No distortion of lower symmetry was looked for, except any that an order of spins or orbitals brings, so the crystal may be unstable against one.", "The values with spin–orbit coupling rest on a further run, with no atom moved. All the others leave it out. In our tests on four compounds of Pb, formation energies lay 0.12 eV per atom below measured enthalpies on average without the coupling, and 0.03 below with it.", "The hull is built from a list of measured and predicted phases of these elements, in the same method. Most of those were relaxed by a learned potential and then loosely by DFT, which in a few left the potential's cell as it was.", "Our list of phases has no other structure of this formula, so none was compared.", "Nearly all the compounds of At from which the hull is built are copies of like elements' compounds, so a missing competing phase is likelier than usual.", "Spin–orbit coupling, left out unless a result names it, is strong in At. In our r²SCAN tests it raised four astatides' formation energies by 0.2 eV per At atom, lowered KAtF₄'s by as much, and narrowed the astatides' gaps by up to 0.9 eV.", "Astatine has no stable isotope, so this crystal is radioactive.", "Without spin–orbit coupling, the gap in r²SCAN+rVV10 of a compound of Pb, Bi or Po can be far wider than the real one, as it is in PbTe and Bi₂Te₃.", "With spin–orbit coupling a gap in r²SCAN+rVV10 is usually too narrow, so it needn't be nearer the real one than the gap without."], "values": {"formation_energy_eV_per_atom": -0.913, "energy_above_hull_meV_per_atom": 25, "band_gap_eV": 2.55, "gap_is_direct": false, "least_direct_gap_eV": 2.61, "density_g_per_cm3": 5.67, "volume_Å3_per_atom": 35.85, "magnetic_order": "none", "formation_energy_with_spin_orbit_eV_per_atom": -0.812, "band_gap_with_spin_orbit_eV": 1.27, "least_direct_gap_with_spin_orbit_eV": 1.39, "dimensions_of_bonding": 2, "is_polar": false, "nearest_neighbours_Å": {"Bi–Cl": 2.72, "Bi–At": 3.13}, "neighbours": {"Bi": "4 Cl (2 at 2.72 and 2 at 2.78 Å) and 2 At at 3.13 Å [BiCl₄At₂ octahedron, angles 84 to 95°]", "At": "2 Bi at 3.13 Å (88° apart)", "Cl": "2 Bi at 2.72 and 2.78 Å (96° apart)"}, "lowest_mixture_of_other_formulas": [{"formula": "BiCl3", "space_group": "Cmc2_1", "share_of_atoms": 0.667, "formation_energy_eV_per_atom": -1.23, "structure_is_from": "our own calculations"}, {"formula": "BiAt3", "space_group": "R-3", "share_of_atoms": 0.333, "formation_energy_eV_per_atom": -0.355, "structure_is_by_analogy": true}], "energy_above_that_mixture_meV_per_atom": 25}, "structure": {"cell": {"a": 6.782, "b": 13.231, "c": 6.483, "beta": 99.52}, "sites": [["Bi", "4g", 0, 0.1639, 0], ["At", "4i", 0.2329, 0, 0.2932], ["Cl", "8j", 0.2097, 0.315, 0.2412]], "relaxed_in": "r²SCAN+rVV10", "before_relaxation": {"source": "a guess, made by putting other elements into another crystal's structure, with its cell estimated from like compounds, by learned potentials and a fit to DFT's volumes", "space_group": "C2/m", "cell": {"a": 7.045, "b": 13.071, "c": 6.768, "beta": 100.62}, "sites": [["Bi", "4g", 0, 0.1701, 0], ["At", "4i", 0.227, 0, 0.2857], ["Cl", "8j", 0.2189, 0.3198, 0.2282]]}}, "notes_on_the_results": {"notes": ["Through its 4 Cl, Bi shares edges with 2 Bi. That count leaves out At.", "The strongest bonds, judged by their lengths, form layers, and the shortest contact between those is Cl–Cl at 3.73 Å.", "The formation energy is relative to rhombohedral Bi, solid At₂ (a calculated form, as the solid has never been made) and Cl₂ molecules.", "The relaxed crystal is itself among the listed phases, one built by analogy with a form of BiICl₂.", "No moments survive from a start with parallel spins.", "The band gap is indirect, from the zone-boundary point k = (0, 1, 0) to the zone-boundary point k = (0, 0, 0.5). The least direct gap lies at the zone-boundary point k = (0, 0, 0.5). Here k is in the reciprocal axes of the conventional cell."]}, "run_times": {"relaxation_and_ground_state": ["The learned potential PET-MAD, first guess at the structure, which DFT may not use (8 atoms): 13 s on 4 vCPUs (AMD EPYC).", "r²SCAN+rVV10 single point, 2 runs (8 atoms): 12 s (3×3×3 k-mesh) and 71 s (36 k-points, spin-polarised) on 4 vCPUs (Intel Xeon).", "r²SCAN+rVV10 relaxation (8 atoms, 36 k-points, 29 steps): 8.5 min on 4 vCPUs (Intel Xeon).", "r²SCAN+rVV10 relaxation (8 atoms, 135 k-points, 5 steps): 94 s on 16 vCPUs (AMD EPYC).", "r²SCAN+rVV10 single point with band energies (8 atoms, 36 k-points, bands at 81 k-points): 17 s on 16 vCPUs (Intel Xeon).", "r²SCAN+rVV10 single point with band energies (8 atoms, 36 k-points, bands at 10 k-points): 33 s on 4 vCPUs (Intel Xeon).", "r²SCAN+rVV10+SOC single point with band energies, 2 runs (8 atoms, 3×3×3 k-mesh): 77 s (bands at 11 k-points) and 2.6 min (with a search for the band edges over many further k-points) on 16 vCPUs (Intel Xeon).", "Together these used 2.2 vCPU-hours."]}}